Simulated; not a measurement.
{"formula": "Ta4CN3", "space_group": "Pm-3m", "property": "barrier to an atom's migration", "of": {"atom": "N", "mechanism": "interstitial", "path": "the easiest"}, "method": {"name": "a search for hops in the learned potential PET-MAD, which gave no path to be calculated in r²SCAN", "program": "UPET 0.3.1 and ASE 3.30", "known_error": "For self-interstitials in our tests, plain r²SCAN was within 0.06 eV of the measured barrier in four pure metals, and 0.8 eV above it in platinum."}, "notes": ["Within one search, any second potential only recalculates the energies, with no atom moved, and its figures aren't given here.", "The values leave out spin–orbit coupling."], "values": {"barrier_eV": null}, "structure": {"cell": {"a": 4.412}, "sites": [["Ta", "1a", 0, 0, 0], ["Ta", "3c", 0, 0.5, 0.5], ["C", "1b", 0.5, 0.5, 0.5], ["N", "3d", 0.5, 0, 0]], "relaxed_in": "r²SCAN", "starting_structure": "an ordered model of a disordered alloy, made by putting other elements into a structure from the Materials Project or the Crystallography Open Database and relaxing it with the learned potential PET-OMat"}, "ground_state": {"method": "r²SCAN", "program": "dft", "energy_above_hull_meV_per_atom": 284, "magnetic_order": "none"}, "notes_on_the_results": {"notes": ["No barrier is given, since the perfect crystal is unstable in the learned potential PET-MAD: relaxed from small random shifts, its atoms end up to 0.2 Å from their sites, and its energy falls by 54 meV per atom, which is too far for the search to follow hops between those sites. That rests on structures that the potential relaxed and DFT didn't."]}, "run_times": {"this_property": ["The learned potential PET-MAD, relaxations and nudged elastic bands for an interstitial's hops, unfinished (65 atoms): 23 s on 16 vCPUs (AMD EPYC)."]}}